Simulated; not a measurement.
{"formula": "Na2PtC2", "space_group": "P-3m1", "property": "phonon spectrum", "method": {"name": "harmonic phonons by finite displacements in r²SCAN", "program": "The DFT code for the forces and phonopy 4.13 for the interpolation, with our own scripts for the force constants and sums", "known_error": "In our tests of r²SCAN on insulators without moments, the highest optical frequency at Γ, without any longitudinal shift, was typically 1.3% from the measured one (91 crystals) and the entropy at 298 K 1.2% (62), with nine in ten within about 6 and 4%, but one soft polar mode was 30% too low."}, "notes": ["The force constants are from frozen waves at 4 distinct wavevectors, on a superlattice that is at least 8 Å across.", "The LO–TO splitting is from Born charges and ε∞ found by perturbation theory with r²SCAN.", "The sums over the modes are given whether or not the crystal survives to each temperature, and leave out anharmonicity and thermal expansion.", "An instability between the calculated wavevectors could be missed, as could a weak one to a uniform strain.", "The Debye temperature is that of a Debye spectrum with the same mean frequency, and can lie far from the usual one, which rests on the sound waves.", "The dispersion's lines are in the reciprocal axes of the conventional cell, and run from Γ up to the wave that doubles the primitive cell. A point with * is interpolated, which is least sure for the lowest branches, and can make a real mode imaginary. At ζ = 0 the longitudinal modes have their shift for that direction. On a superlattice under 10 Å across, a low mode with * can be off by half or more, as one was in our test of HfVGe. Here the interpolation may well make the lowest modes too soft.", "A negative frequency is an imaginary one.", "Wavevectors q are in the reciprocal axes of the conventional cell.", "The values leave out spin–orbit coupling.", "The remaining notes are on the crystal's structure and ground state.", "The ground state's two gaps alone don't show whether spin–orbit coupling has inverted the bands.", "In an intermetallic compound, boride, carbide or silicide of a transition metal, the gap in r²SCAN can be too wide as well as too narrow.", "With spin–orbit coupling a gap in r²SCAN is usually too narrow, unless the bands are inverted, so it needn't be nearer the real one than the gap without."], "caution": "Some of these results are doubtful; see the notes after them.", "values": {"has_imaginary_modes": false, "highest_frequency_cm-1": 1862, "optical_frequencies_at_gamma_cm-1": [92, 160, 172, 172, 179, 179, 351, 351, 413, 413, 560, 1862], "frequencies_at_zone_boundary_cm-1": {"L": [32, 69, 104, 114, 140, 176, 182, 193, 204, 234, 238, 527, 527, 689, 1836], "M": [33, 45, 67, 108, 133, 154, 179, 190, 223, 355, 366, 411, 413, 559, 1857], "A": [38, 38, 117, 117, 138, 141, 186, 186, 196, 237, 237, 527, 527, 690, 1852]}, "dispersion_cm-1": {"(ζ, 0, 0)": {"ζ = 0": [0, 0, 0, 92, 160, 172, 179, 179, 204, 351, 366, 413, 413, 560, 1862], "ζ = 1/8*": [14, 20, 35, 93, 156, 166, 179, 184, 207, 352, 366, 412, 413, 560, 1861], "ζ = 1/4*": [25, 35, 59, 97, 145, 158, 178, 188, 214, 353, 366, 412, 413, 560, 1859], "ζ = 3/8*": [32, 42, 66, 105, 136, 155, 178, 190, 220, 354, 366, 411, 413, 559, 1857], "ζ = 1/2": [33, 45, 67, 108, 133, 154, 179, 190, 223, 355, 366, 411, 413, 559, 1857]}, "(ζ, ζ, 0)": {"ζ = 0": [0, 0, 0, 92, 160, 172, 179, 179, 204, 351, 366, 413, 413, 560, 1862], "ζ = 1/6*": [25, 40, 63, 99, 142, 160, 173, 193, 214, 354, 365, 412, 413, 559, 1859], "ζ = 1/4*": [31, 47, 64, 111, 132, 160, 177, 193, 216, 357, 363, 412, 413, 559, 1857], "ζ = 1/3*": [32, 55, 55, 122, 122, 161, 187, 187, 215, 360, 360, 412, 412, 559, 1856], "ζ = 1/2": [33, 45, 67, 108, 133, 154, 179, 190, 223, 355, 366, 411, 413, 559, 1857]}, "(0, 0, ζ)": {"ζ = 0": [0, 0, 0, 106, 160, 172, 172, 179, 179, 351, 351, 413, 413, 567, 1862], "ζ = 1/8*": [-11, -11, 73, 117, 160, 167, 167, 181, 181, 318, 318, 445, 445, 585, 1861], "ζ = 1/4*": [-12, -12, 107, 149, 153, 153, 163, 184, 184, 274, 274, 487, 487, 628, 1857], "ζ = 3/8*": [25, 25, 125, 131, 131, 149, 185, 185, 187, 245, 245, 516, 516, 672, 1853], "ζ = 1/2": [38, 38, 117, 117, 138, 141, 186, 186, 196, 237, 237, 527, 527, 690, 1852]}}, "density_of_states": {"bin_width_cm-1": 100, "percent_of_modes": [16, 40, 12, 5, 7, 8, 4, 0, 0, 0, 0, 0, 0, 0, 0, 0, 0, 0, 7]}, "mean_frequency_cm-1": 345, "mean_frequency_by_element_cm-1": {"Na": 159, "Pt": 104, "C": 653}, "debye_temperature_of_the_mean_frequency_K": 662, "widest_gap_cm-1": 1144, "branch_groups": [{"branches": 9, "range_cm-1": [0, 223], "kinetic_energy_percent": {"Na": 63, "Pt": 32}}, {"branches": 2, "range_cm-1": [234, 366], "kinetic_energy_percent": {"C": 84, "Na": 14}}, {"branches": 2, "range_cm-1": [411, 527], "kinetic_energy_percent": {"C": 97}}, {"branches": 1, "range_cm-1": [559, 690], "kinetic_energy_percent": {"C": 95}}, {"branches": 1, "range_cm-1": [1834, 1862], "kinetic_energy_percent": {"C": 100}}], "zero_point_energy_meV_per_atom": 64.2, "vibrational_free_energy_meV_per_atom": {"50 K": 63, "100 K": 60, "200 K": 43, "298 K": 18, "600 K": -98, "1000 K": -306}, "vibrational_entropy_J_per_K_mol_atoms": {"50 K": 4.2, "100 K": 10.5, "200 K": 20.9, "298 K": 28.6, "600 K": 43.7, "1000 K": 55.6}, "isochoric_heat_capacity_J_per_K_mol_atoms": {"50 K": 6.1, "100 K": 12.2, "200 K": 17.8, "298 K": 20.2, "600 K": 22.8, "1000 K": 23.9}, "isochoric_specific_heat_at_298_K_J_per_g_K": 0.382, "mean_on_site_force_constant_N_per_m": {"Na": 38, "Pt": 238, "C": 519}, "rms_displacement_along_one_axis_at_298_K_Å": null, "rms_displacement_along_one_axis_at_0_K_Å": null, "rms_displacement_by_axis_at_298_K_Å": null}, "structure": {"cell": {"a": 4.484, "c": 5.189}, "sites": [["Na", "2d", "1/3", "2/3", 0.272], ["Pt", "1a", 0, 0, 0], ["C", "2c", 0, 0, 0.3781]], "relaxed_in": "r²SCAN", "starting_structure": "a calculated one from the Materials Project"}, "measured": ["The measured highest Raman-active phonon that isn't an LO mode is 1845 cm⁻¹, by Raman spectroscopy (quoted by Krüger, thesis, 2023).", "A measured frequency includes anharmonicity, which a harmonic one leaves out, and a mode that the measurement doesn't see can lie higher."], "ground_state": {"method": "r²SCAN", "program": "dft", "energy_above_hull_meV_per_atom": 0, "magnetic_order": "none"}, "notes_on_the_results": {"notes": ["No mode is imaginary at the wavevectors that were calculated. Between them the interpolation dips to 16i cm⁻¹ in a few modes, which is probably its own error. Calculated directly at q = (0, 0, 1/5), where it gave 14i, the lowest mode is 18 cm⁻¹.", "The optical frequencies at Γ are without the shift of the longitudinal modes, which takes none above the highest.", "The zone's boundary is listed only where a wave doubles the cell. The softest mode there has 84% of its kinetic energy on Pt and 13% on Na, and moves the atoms mostly perpendicular to c. Pt moves furthest.", "The displacements are unsettled and may be far off, and the sums at 50 to 200 K are less sure than the rest, since they rest on the longest waves, which the interpolation makes too soft."]}, "run_times": {"this_property": ["r²SCAN single point, 2 runs (5 atoms): 9 s (800 k-points) and 12 s (720 k-points) on 4 vCPUs (AMD EPYC).", "r²SCAN single point, 24 runs: from 9 s (5 atoms, 800 k-points) to 38 s (25 atoms, 144 k-points) on 16 vCPUs (AMD EPYC), summing to 7.0 min.", "r²SCAN DFPT permittivity and Born charges with their ground state (5 atoms, 525 k-points, 1,944-point k-mesh for the density and further k-points of its own for the field's response): 21 s on 16 vCPUs (AMD EPYC).", "phonopy, phonon spectrum and thermal properties from given force constants (5 atoms): 2 s on 4 vCPUs (AMD EPYC).", "phonopy, phonon density of states from given force constants (5 atoms): 2 s on 4 vCPUs (AMD EPYC).", "phonopy, phonon dispersion from given force constants (5 atoms): 2 s on 4 vCPUs (AMD EPYC).", "Together these used 2.0 vCPU-hours."]}}